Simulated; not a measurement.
{"formula": "Y4Pd12Cu", "space_group": "Im-3m", "property": "optical response and colour of a metal", "method": {"name": "r²SCAN", "program": "dft", "known_error": "In our tests on 21 metals, its reflectance near 633 nm missed the measured one by 4 percentage points in the median, but by 19 to 28 in copper, TiN and AuAl₂, and in an earlier test by 38 in VN."}, "notes": ["The spectrum is that of independent particles, without local fields or spin–orbit coupling. The free electrons' damping isn't calculated, but taken as 0.1 eV. The transitions between bands are smeared by 0.1 eV, and their lifetimes, which would smooth peaks and dips, are left out.", "A reflectance is a flat surface's at normal incidence, and the colour is that of its mirror reflection in daylight. They and ε are means over polarisations. The film is free-standing and has that mean ε, and the sunlight is AM1.5G. The sphere is far smaller than the wavelength, and a value for a range is a mean over photon energy.", "The lowest plasmon is taken as the first energy at which ε₁ rises through zero with an ε₂ under 2, or under 5 if that zero is sharp. The strongest peak of energy loss can lie far higher. Over 8 eV ε₁ often grazes zero, so the plasmon can be many eV wide, and another zero could have counted. Its energy hasn't been tested against measurement."], "values": {"unscreened_plasma_energy_of_free_electrons_eV": 3.71, "lowest_plasmon_eV": 9.09, "interband_onset_eV": null, "reflectance_percent": {"450 nm": 54, "550 nm": 56, "633 nm": 52, "650 nm": 53}, "permittivity_at_633_nm": {"ε1": 10, "ε2": 24}, "interband_ε2": {"0.5 eV": 15, "0.75 eV": 9.1, "1 eV": 8.3, "1.25 eV": 13, "1.5 eV": 23, "2 eV": 24, "3 eV": 19, "5 eV": 8.0}, "colour_CIELAB": {"L*": 79, "a*": -3, "b*": 1, "C*": 3}, "sunlight_absorbed_by_an_opaque_piece_percent": 48, "daylight_through_a_10_nm_film_percent": 16, "absorption_of_a_small_sphere_in_water_um2_per_um3": {"400 to 700 nm": 11, "700 to 1350 nm": 3.2}, "mean_interband_ε2_from_800_to_2500_nm": 13}, "structure": {"cell": {"a": 8.375}, "sites": [["Y", "8c", 0.25, 0.25, 0.25], ["Pd", "12d", 0.25, 0, 0.5], ["Pd", "12e", 0.2877, 0, 0], ["Cu", "2a", 0, 0, 0]], "relaxed_in": "r²SCAN", "starting_structure": "a calculated one from the Alexandria database"}, "ground_state": {"method": "r²SCAN", "program": "dft", "energy_above_hull_meV_per_atom": 29, "magnetic_order": "none"}, "notes_on_the_results": {"notes": ["The mean ε₁ first rises through zero at 0.81 eV, but with an ε₂ of 10 that is too damped to count as a plasmon. The lowest zero that is sharp, or has little loss, is the plasmon at 9.09 eV.", "Up to 8 eV, the mean ε₂ of the transitions between bands has a local peak of 28 at 1.8 eV. It is already over 1 at 0.3 eV, the lowest energy that is looked at, so no onset is given. A clear window, in which it stays under 1 just above the plasmon, is looked for only where the plasmon lies under 5 eV.", "Between 0.5 and 5 eV, a small sphere of it in water absorbs with its most prominent peak at 0.80 eV, where its cross-section for each volume is 7.5 μm² per μm³ and ε is −0.46 + 11i. By 5 eV that cross-section has risen further, to 67. The sphere's plasmon needs ε₁ near −3.5 and a small ε₂."]}, "run_times": {"this_property": ["r²SCAN single point with independent-particle optics (17 atoms, 6×6×6 k-mesh, 307 bands, k·p interpolation between the k-points): 1.9 min on 4 vCPUs (AMD EPYC)."]}}